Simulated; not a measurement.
{"formula": "Al4SiC4", "space_group": "P6_3mc", "property": "point defect", "of": {"defect": "B on C's site", "site": ["C", "2b", "1/3", "2/3", 0.2132]}, "method": {"name": "HSE06 supercell at one k-point, with the atoms held where r²SCAN left them after a search in PBEsol, and corrected for its size", "program": "VASP 6.6.1, with our DFT code for the band gap and the permittivities, and pydefect 0.10.1 for the correction", "known_error": "Only two deep acceptors' levels were checked, which were 0.06 and 0.13 eV deeper than measured; it binds localised holes less deeply than our study in r²SCAN, by up to 2 eV in the widest gaps."}, "notes": ["Only the nearest neighbours are listed, so longer bonds may be left out.", "The remaining notes are on the crystal's structure and ground state.", "The gap in r²SCAN is typically 20 to 30% too narrow, by our tests."], "caution": "Some of these results are doubtful; see the notes after them.", "structure": {"cell": {"a": 3.276, "c": 21.689}, "sites": [["Al", "2a", 0, 0, 0], ["Al", "2b", "1/3", "2/3", 0.0849], ["Al", "2b", "1/3", "2/3", 0.3035], ["Al", "2b", "1/3", "2/3", 0.8956], ["Si", "2a", 0, 0, 0.1858], ["C", "2a", 0, 0, 0.1], ["C", "2a", 0, 0, 0.3488], ["C", "2b", "1/3", "2/3", 0.2132], ["C", "2b", "1/3", "2/3", 0.9836]], "relaxed_in": "r²SCAN", "starting_structure": "a measured one from the Crystallography Open Database"}, "values": {"host_band_gap_eV": 1.94, "stable_charges": [0, -1], "further_charges_may_be_stable": true, "transition_levels": [{"charges": "0/-1", "above_valence_band_eV": 0.32, "below_conduction_band_eV": 1.61}]}, "ground_state": {"method": "r²SCAN", "program": "our DFT code", "energy_above_hull_meV_per_atom": 51, "magnetic_order": "none"}, "notes_on_the_results": {"notes": ["Charges from +1 to −1 were calculated, in a supercell of 126 atoms whose images lie 8.7 Å apart. There, at one mean-value k-point, away from Γ, VASP relaxed ten defect structures with PBEsol, and then, with r²SCAN, the best at each charge that the defect held. A relaxation stops, often at its first step in the second functional, once it is predicted to gain under 4 meV more in the first or 8 meV in the second, and that gain is counted. One that runs out of steps may have up to 50 meV left. The size correction (after Kumagai and Oba) uses a static permittivity of 13.6 to 16.2 by axis. Of three sites it is on the one that is lowest at a charge of −1, by 1.67 and 1.84 eV in PBEsol. Its other charges were started only there, and on another site its levels may differ. Of the four sites that C has, only three were calculated.", "VASP then ran HSE06 on three of the defect's structures and on the perfect cell, with the atoms held. Those are the states that were stable in r²SCAN or might become so, and the hybrid hasn't tested any other charge. The valence-band top is the perfect cell's highest level, moved by r²SCAN's step from its k-point to the true top, and the gap of 1.9 eV is HSE06's by our DFT code.", "As the Fermi level rises through the gap, the defect's charge goes from 0 to −1. (0/−1) lies 0.32 eV above the valence-band top and 1.61 eV below the conduction-band bottom. No positive state was found to be stable in the gap (but no starting structure put a second hole into the first one's distortion).", "Counting from the valence-band top, the study from r²SCAN's energies, in the same gap, has (0/−1) at 0.37 eV. That study's energy at a charge of 0 isn't plain r²SCAN's, whose self-interaction tends to spread a carrier. The trapped hole's energy is taken from its orbital, as calculated in the same structure without that carrier.", "At a charge of −1, it has 2 Al at 2.01 to 2.45 Å and 3 Si at 2.02 Å, where C had 1 Al at 1.96 Å and 3 Si at 1.98 Å. At a charge of 0, with one unpaired electron and 36% of the atoms' spin on one B and one C, it has 3 Si at 2.01 to 2.06 Å and 1 Al at 2.03 Å, where C had 1 Al at 1.96 Å and 3 Si at 1.98 Å.", "With self-interaction taken out, the study in r²SCAN traps a hole 0.37 eV from the valence-band top, at a charge of 0. Methods can differ by half an eV or more on such a carrier, even on one structure.", "These further numbers aren't settled. Another state at a charge of 0 isn't counted, since a carrier has a wide orbital, which in so small a cell gains too much by exchange with itself. If it is counted, then by HSE06's own states, at 0 and −1, (0/−1) lies 0.32 eV above the valence-band top. The energy of so spread a hole depends on the cell. At its one k-point, the perfect crystal's highest filled level lies 0.08 eV below the valence-band top, and the hole gains up to 0.09 eV by exchange with itself.", "The remaining notes are on the crystal's structure and ground state.", "Learned potentials relaxed some other structures of this formula and put them higher, and DFT didn't calculate them, so one may still be lower."]}, "run_times": {"this_property": ["Our DFT code, r²SCAN single point (18 atoms, 98 k-points): 9 s on 4 vCPUs (Intel Xeon).", "Our DFT code, HSE06 single point (18 atoms, 128 k-points): 42 s on 16 vCPUs (AMD EPYC).", "Our DFT code, r²SCAN single point with band energies (18 atoms, 162 k-points, bands at 4 k-points): 12 s on 4 vCPUs (AMD EPYC).", "Our DFT code, r²SCAN DFPT Γ-point phonons, permittivity and Born charges with their ground state (18 atoms, 128 k-points, further k-points of its own for the field's response): 30 s on 16 vCPUs (AMD EPYC).", "pydefect, finite-size charge corrections, 16 runs: 2 to 5 s each on 4 vCPUs (AMD EPYC), summing to 51 s.", "Its runs, timed or not, include those on the perfect crystal, and the semilocal search for the defect's structures."]}}